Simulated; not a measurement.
{"formula": "Tl2CdBr8", "space_group": "C2/m", "property": "electric field gradients and quadrupole couplings", "method": {"name": "r²SCAN+rVV10", "program": "dft", "known_error": "In our tests on 74 crystals, 83 quadrupole couplings of various elements lay typically 10% from the measured ones, and within 25% four times in five, though small ones can be far off."}, "notes": ["The gradients are for atoms at rest. Vzz is the tensor's principal value of largest size. A coupling is the size of eQVzz/h, for the isotope's tabulated quadrupole moment Q (Stone, IAEA, INDC(NDS)-0833, 2021). A site's number counts its element's sites in the structure's order.", "Spin–orbit coupling is left out, which can move the gradients at and beside Tl. In our tests it moved some heavy elements' by next to nothing, and Bi's in Bi₂Se₃ by over half.", "We haven't compared a gradient at Tl with measurement, so the known error doesn't cover it.", "The remaining notes are on the crystal's structure and ground state.", "The gap of a halide in r²SCAN+rVV10 is typically 25 to 35% too narrow, by our tests."], "caution": "Some of these results are doubtful; see the notes after them.", "structure": {"cell": {"a": 14.111, "b": 7.842, "c": 6.628, "beta": 86.38}, "sites": [["Tl", "4i", 0.1792, 0, 0.3896], ["Cd", "2a", 0, 0, 0], ["Br", "4i", 0.1792, 0, 0.784], ["Br", "4i", 0.3528, 0, 0.2667], ["Br", "8j", 0.0751, 0.2454, 0.2449]], "relaxed_in": "r²SCAN+rVV10", "starting_structure": "a calculated one from the Alexandria database"}, "values": {"sites": {"Tl": {"Vzz_1e21_V_per_m2": -15.6, "asymmetry": 0.87}, "Cd": {"Vzz_1e21_V_per_m2": 2.61, "asymmetry": 0.25}, "Br1": {"Vzz_1e21_V_per_m2": 41.1, "asymmetry": 0.5, "Vzz_axis": "along c (towards a neighbouring Tl)", "isotope": "79Br", "quadrupole_coupling_size_MHz": 307, "highest_NQR_line_MHz": 160}, "Br2": {"Vzz_1e21_V_per_m2": 57.4, "asymmetry": 0.02, "Vzz_axis": "towards a neighbouring Tl", "isotope": "79Br", "quadrupole_coupling_size_MHz": 428, "highest_NQR_line_MHz": 214}, "Br3": {"Vzz_1e21_V_per_m2": 34.6, "asymmetry": 0.84, "Vzz_axis": "towards a neighbouring Tl", "isotope": "79Br", "quadrupole_coupling_size_MHz": 258, "highest_NQR_line_MHz": 143}}}, "ground_state": {"method": "r²SCAN+rVV10", "program": "dft", "energy_above_hull_meV_per_atom": 49, "magnetic_order": "none"}, "notes_on_the_results": {"notes": ["By Löwdin's projections, Br1's p orbital along the axis of Vzz holds 1.55 electrons, and the two across it 1.91 each on average; Br2's p orbital along the axis of Vzz holds 1.45 electrons, and the two across it 1.92 each on average; Br3's p orbital along the axis of Vzz holds 1.57 electrons, and the two across it 1.89 each on average. These counts move charge from anions to cations, so they compare only between sites with like neighbours, and to about 0.03 electron. In our tests such counts followed large changes of a gradient, but not always those of about 10%.", "Where the asymmetry is near 1, Vzz's sign and axis say little.", "The remaining notes are on the crystal's structure and ground state.", "The crystal's relaxation moved far from the starting structure."]}, "run_times": {"this_property": ["r²SCAN+rVV10 single point with electric field gradients (11 atoms, 120 k-points): 14 s on 16 vCPUs (Intel Xeon).", "r²SCAN+rVV10 single point (11 atoms, 120 k-points): 22 s on 16 vCPUs (Intel Xeon).", "Together these used 9.6 vCPU-minutes."]}}